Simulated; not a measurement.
{"formula": "HfRhIrSn", "space_group": "F-43m", "property": "optical response and colour of a metal", "method": {"name": "r²SCAN", "program": "dft", "known_error": "In our tests on 21 metals, its reflectance near 633 nm missed the measured one by 4 percentage points in the median, but by 19 to 28 in copper, TiN and AuAl₂, and in an earlier test by 38 in VN."}, "notes": ["The spectrum is that of independent particles, without local fields or spin–orbit coupling. The free electrons' damping isn't calculated, but taken as 0.1 eV. The transitions between bands are smeared by 0.1 eV, and their lifetimes, which would smooth peaks and dips, are left out.", "A reflectance is a flat surface's at normal incidence, and the colour is that of its mirror reflection in daylight. They and ε are means over polarisations. The film is free-standing and has that mean ε, and the sunlight is AM1.5G. The sphere is far smaller than the wavelength, and a value for a range is a mean over photon energy.", "These are the figures of the magnetic order that is given, and can change much with that order. The plasma energy and colour can be far off if the moments are false. Its magnetic order, with its orbitals, has less symmetry than the structure, and so adds to any difference between polarisations. Domains, or warmth, would average that part out.", "The lowest plasmon is taken as the first energy at which ε₁ rises through zero with an ε₂ under 2, or under 5 if that zero is sharp. The strongest peak of energy loss can lie far higher. Over 8 eV ε₁ often grazes zero, so the plasmon can be many eV wide, and another zero could have counted. Its energy hasn't been tested against measurement.", "The remaining notes are on the crystal's structure and ground state.", "The magnetic orders were compared without spin–orbit coupling, which is strong on Rh, and can change which is lowest."], "caution": "The crystal's structure or ground state is in some doubt; see the notes after the results.", "values": {"unscreened_plasma_energy_of_free_electrons_eV": 2.23, "least_unscreened_plasma_energy_over_polarisations_eV": 2.02, "polarisation_of_plasmon_and_onset": "in the direction in which the crystal conducts best", "lowest_plasmon_eV": 14.35, "interband_onset_eV": null, "reflectance_percent": {"450 nm": 45, "550 nm": 42, "633 nm": 39, "650 nm": 38}, "permittivity_at_633_nm": {"ε1": 12, "ε2": 11}, "interband_ε2": {"0.5 eV": 120, "0.75 eV": 43, "1 eV": 25, "1.25 eV": 13, "1.5 eV": 8.5, "2 eV": 12, "3 eV": 18, "5 eV": 16}, "colour_CIELAB": {"L*": 70, "a*": 2, "b*": -3, "C*": 4}, "sunlight_absorbed_by_an_opaque_piece_percent": 52, "daylight_through_a_10_nm_film_percent": 32, "absorption_of_a_small_sphere_in_water_um2_per_um3": {"400 to 700 nm": 8.7, "700 to 1350 nm": 8.7}, "mean_interband_ε2_from_800_to_2500_nm": 33}, "structure": {"cell": {"a": 6.478}, "sites": [["Hf", "4a", 0, 0, 0], ["Rh", "4c", 0.25, 0.25, 0.25], ["Ir", "4d", 0.75, 0.75, 0.75], ["Sn", "4b", 0.5, 0.5, 0.5]], "relaxed_in": "r²SCAN", "starting_structure": "a calculated one from the Alexandria database"}, "ground_state": {"method": "r²SCAN", "program": "dft", "energy_above_hull_meV_per_atom": 120, "magnetic_order": "antiferromagnetic"}, "notes_on_the_results": {"notes": ["The free electrons' plasma energy is 2.23 eV (2.3 at 37° from c, 2.3 at 39° from a and 2.0 at 55° from b). The plasmon is given for light polarised in the direction in which the crystal conducts best. That polarisation's ε₁ first rises through zero at 0.16 eV, but with an ε₂ of 134 that is too damped to count as a plasmon. The lowest zero that is sharp, or has little loss, is the plasmon at 14.35 eV.", "Up to 8 eV, the mean ε₂ of the transitions between bands has local peaks of 174 at 0.4 eV, 19 at 3.2 eV, 20 at 4.7 eV and 10 at 7.3 eV. For light polarised in the direction in which the crystal conducts best, the ε₂ of the transitions between bands is already over 1 at 0.3 eV, the lowest energy that is looked at, so no onset is given. A clear window, in which it stays under 1 just above the plasmon, is looked for only where the plasmon lies under 5 eV.", "Between 0.5 and 5 eV, a small sphere of it in water absorbs with its most prominent peak at 1.40 eV, where its cross-section for each volume is 14 μm² per μm³ and ε is −0.03 + 9.3i for the polarisation that absorbs most. By 5 eV that cross-section has risen further, to 34. The sphere's plasmon needs ε₁ near −3.5 and a small ε₂.", "The remaining notes are on the crystal's structure and ground state.", "DFT often gives a metal weak moments that the real one lacks, so this one's may not be real."]}, "run_times": {"this_property": ["r²SCAN single point with independent-particle optics (8 atoms, 1,728 k-points, 146 bands, k·p interpolation between the k-points, spin-polarised): 2.7 min on 16 vCPUs (Intel Xeon)."]}}